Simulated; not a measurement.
{"step": "Hf(NH2)CpCl2* → Hf(NH2)CpCl* + Cl*", "abbreviations": {"Cp": "cyclopentadienyl, C5H5"}, "face": "HfN(100)", "about": "Part of a network of reactions for the thermal atomic layer deposition of HfN on itself. The slab was cut from the crystal at rev-vdW-DF2's lattice (a = 4.529 Å), and is 6.9 Å thick, with its lowest 50% of atoms held and Hf and N outermost. In rev-vdW-DF2 it had the lowest surface energy of 6 endings with the film's own formula, of 6 low-index faces that aren't polar, each in its smallest cell. In rev-vdW-DF2's tests of this slab with Cl, CO and an adatom, a finer k-mesh than the energies' moved an energy of adsorption by up to 0.02 eV (1.1%), a wider cell (where the site was the same) by 0.01 eV (0.6%), and more held layers by 0.07 eV (3.0%), where the percentages are of those energies' mean size. Its low work function can bring the program's warning of density in the vacuum, but 7.5 Å more vacuum moved the energies of NH₃, NH₂ and Br by at most 0.001 eV (0.1% of their binding). Vibrations are taken on a rigid slab, so by the reduced mass the stretch of a bond to one of its N, other than H's, can be a quarter or more too low.", "method": "Plane-wave PAW DFT in our DFT code. rev-vdW-DF2 made the structures and vibrations, from starts that learned potentials proposed, and r²SCAN+rVV10, optB88-vdW and RPBE are single points on those structures. optB88-vdW is close kin to rev-vdW-DF2, so their agreement shows little, and RPBE has no dispersion, so it binds large fragments too weakly. A star marks what is adsorbed. Each fragment is alone in its cell on a clean face, where a film that grows is crowded and rough. Energies are electronic, with no zero-point energy unless they say so. The slab is Hf40N40, with its lowest 40 atoms held, in a cell of 1.03 nm² by 25 Å, with a dipole correction. Its k-mesh is 2×2 shifted for structures and 3×3 for energies, which are extrapolated from a Gaussian smearing of 0.2 eV. Each energy had a search for lower electronic states. rev-vdW-DF2's also tested for a magnet, and the other methods have spin only where it found one. Wavenumbers are with the slab held still, so by the reduced mass the stretch of a bond to one of its atoms is too low, by up to about half where that atom is much the lighter. Reactants and products are each at their lowest found, and apart, from runs that aren't among those timed here. Atoms count as bonded within 1.22 times the sum of their covalent radii plus 0.1 Å, and hollows of different stacking aren't told apart.", "search": "The learned potential PET-MAD began 18 scans and 40 guesses with the bonds half made, and refined the lowest, which it also tried at 24 other places. Another learned potential climbed from 32 copies of the lowest tops. DFT tried 1 of the lowest paths, and a lower one may exist. Moves between sites and conformers are taken to be faster than the step. One calculator jumped between all these structures, which is the likely cause of any warning on its trajectory's energy.", "known_errors": ["Against 15 barriers of small molecules on Ru, Rh, Ir and NiAl, derived from measurements (three are those of functionals that match molecular beams, one of them RPBE), the mean absolute error was 0.41 eV (46% of the mean size) in rev-vdW-DF2, 0.50 (55%) in r²SCAN+rVV10, 0.35 (39%) in optB88-vdW and 0.16 (18%) in RPBE. On average rev-vdW-DF2 put the 7 from the gas 0.56 eV (77%) too low, the 5 splittings on the surface 0.29 eV (31%) too low and the 3 recombinations 0.28 eV (22%) too high. In rev-vdW-DF2, 29 differences between them of over 0.2 eV (0.87 on average) were 58% off, and 86% had the right sign. So rev-vdW-DF2 missed our pass mark (0.2 eV and 25%, with differences under 50% off and 85% right in sign). RPBE met it. Trends between faces are barely tested. No measured case had a halogen, a precursor or a large ligand, or was on Mo or a silicide.", "In all 26 whole reactions that were checked against tabulated enthalpies (of metal halides, carbonyls and RuO₄), all four methods put the way from the gaseous precursor to the film too far uphill, by a mean 1.6 to 1.9 eV a molecule (47% to 57% of the mean size). Their spread doesn't show this error, and how it's shared among the steps is unknown.", "A random 162 steps were searched again on PET-MAD alone, about three times as hard and from another seed. In rev-vdW-DF2 its top was over 0.1 eV lower (about 14% of a typical barrier) in 24, and that much higher in 11. Only 10 of the lower ones were converged saddles that lead to the products, and those were at most 0.5 eV lower.", "As a test of the program alone, VASP made r²SCAN+rVV10 single points on the same structures for 1099 steps of smaller fragments without spin. Its barriers differed from our DFT code's by a mean 0.004 eV (0.6% of their mean size), and by at most 0.03."], "outcome": "The top is a saddle that was converged on DFT's forces, with a negative curvature along its mode. DFT relaxations from its two sides gave the structures before and after it. Those could stop at 0.05 eV/Å, so either may be a shelf and no true minimum.", "top_above_the_reactants_eV": {"rev-vdW-DF2": 0.31, "r²SCAN+rVV10": 0.32, "optB88-vdW": 0.29, "RPBE": 0.29, "range": "0.03 eV, 10% of their mean size (0.03 eV without RPBE)"}, "reaction_energy_eV": {"rev-vdW-DF2": 0.13, "r²SCAN+rVV10": 0.08, "optB88-vdW": 0.1, "RPBE": -0.21, "range": "0.34 eV, 262% of their mean size (0.05 eV without RPBE)", "signs": "differ, but only by RPBE's"}, "rates": {"about": "By transition-state theory, at kT/h over the highest in free energy of the top and the two sides, with no tunnelling, diffusion or count of equivalent paths. Where two fragments meet, a constant is per site, and is to be multiplied by both coverages. The adsorbate's atoms vibrate harmonically on a rigid slab, with imaginary modes and those under 50 cm⁻¹ raised to that, which understates the entropy of what is loosely bound.", "°C": [200, 300, 400], "forward": {"rev-vdW-DF2_zero_point_change_to_the_top_eV": -0.02, "rev-vdW-DF2_prefactor_over_the_top_at_300_°C_per_s": "4.3e+12", "log10_rate_constant_per_s": {"rev-vdW-DF2": [9.6, 10.2, 10.5], "r²SCAN+rVV10": [9.4, 10.0, 10.4], "optB88-vdW": [9.7, 10.3, 10.6], "RPBE": [9.8, 10.3, 10.7], "range": [0.4, 0.3, 0.3], "range_without_RPBE": [0.3, 0.3, 0.2]}}, "backward": {"rev-vdW-DF2_zero_point_change_to_the_top_eV": 0.02, "rev-vdW-DF2_prefactor_over_the_top_at_300_°C_per_s": "3.2e+11", "log10_rate_constant_per_s": {"rev-vdW-DF2": [9.4, 9.8, 10.0], "r²SCAN+rVV10": [8.7, 9.2, 9.5], "optB88-vdW": [9.2, 9.6, 9.9], "RPBE": [6.0, 6.9, 7.6], "range": [3.4, 2.9, 2.4], "range_without_RPBE": [0.7, 0.6, 0.5]}}}, "in_rev-vdW-DF2": {"apart": {"Hf(NH2)CpCl2*": "Hf to 4 Hf and 1 N; C to 1 Hf; Cl to 1 Hf (×2); N to 1 Hf", "Hf(NH2)CpCl*": "Hf to 4 Hf and 1 N; Cl to 1 Hf; N to 1 Hf", "Cl*": "Cl to 1 Hf"}, "along_the_path": {"before": {"eV_against_the_top_on_the_structures_mesh": -0.3, "parting_Hf1–Cl13_Å": 2.64, "bonded": "Hf to 4 Hf and 1 N; C to 1 Hf; Cl to 1 Hf (×2); N to 1 Hf"}, "top": {"eV_against_the_top_on_the_structures_mesh": 0.0, "parting_Hf1–Cl13_Å": 3.4, "bonded": "Hf to 4 Hf and 1 N; C to 1 Hf; Cl to 1 Hf; Cl to 2 Hf; N to 1 Hf"}, "after": {"eV_against_the_top_on_the_structures_mesh": -0.4, "parting_Hf1–Cl13_Å": 5.04, "bonded": "Hf to 4 Hf and 1 N; Cl to 1 Hf (×2); N to 1 Hf"}}, "at_the_top": {"bonds_to_the_slab_Å": {"Hf1–N(s)": [2.24], "Hf1–Hf(s)": [3.15, 3.22, 3.22, 3.3], "C8–Hf(s)": [2.86], "Cl12–Hf(s)": [2.6], "Cl13–Hf(s)": [2.67, 3.02], "N14–Hf(s)": [2.22]}, "own_bonds_Å": {"Hf1–C2": 2.49, "Hf1–C4": 2.54, "C2–C4": 1.42, "Hf1–C6": 2.52, "C4–C6": 1.42, "Hf1–C8": 2.45, "C6–C8": 1.43, "Hf1–C10": 2.45, "C2–C10": 1.42, "C8–C10": 1.44, "Hf1–Cl12": 2.54, "Hf1–N14": 2.22}, "bader_charge_e": -0.97, "bader_charges_e": {"Hf1": 1.75, "C2": -0.15, "C4": -0.14, "C6": -0.13, "C8": -0.28, "C10": -0.17, "Cl12": -0.72, "Cl13": -0.75, "N14": -1.3}, "work_function_eV": {"clean": 2.87, "with_it": 3.09}, "d_band_centre_of_the_bonded_atoms_when_clean_eV": 1.44, "largest_move_of_a_slab_atom_Å": 0.16, "wavenumbers_cm-1": "59i 60 61 85 87 92 123 133 133 185 205 207 258 263 278 291 409 451 509 588 593 678 693 762 775 795 824 833 863 891 970 993 1038 1049 1101 1229 1332 1350 1403 1409 1490 2982 3117 3133 3140 3152 3343 3446", "structure_Å": "Hf1 0.00 0.00 2.25; C2 0.71 -1.29 4.26; H3 1.65 -1.02 4.73; C4 -0.58 -0.78 4.59; H5 -0.80 -0.05 5.37; C6 -1.52 -1.37 3.71; H7 -2.59 -1.19 3.71; C8 -0.83 -2.24 2.81; H9 -1.31 -3.01 2.20; C10 0.56 -2.19 3.17; H11 1.36 -2.77 2.70; Cl12 1.11 2.25 2.58; Cl13 3.36 -0.52 2.34; N14 -1.88 1.18 2.22; H15 -2.67 0.80 2.74; H16 -1.69 2.12 2.60; Hf(s) -2.02 1.12 0.01; Hf(s) 1.06 2.15 -0.02; Hf(s) 2.12 -0.92 0.00; Hf(s) -0.98 -1.94 -0.03; N(s) 0.05 0.14 0.01; Hf(s) 5.05 0.09 -0.08"}}, "notes_on_the_results": {"doubts": ["The minimum just after the top lies 0.21 eV below the products apart, so the way back from there is that much higher."]}, "run_times": ["a search for a fragment's poses with the learned potential PET-MAD (96 atoms): 754 s on 16 vCPUs (AMD EPYC).", "a search for a step's saddles with the learned potential PET-MAD (96 atoms): 607 s on 16 vCPUs (Intel Xeon).", "rev-vdW-DF2 search for a saddle and its ends in our DFT code, with the learned potential PET-MAD choosing the steps (96 atoms): 690 s on 16 vCPUs (AMD EPYC).", "rev-vdW-DF2 relaxation of a slab in our DFT code (80 atoms): 41 s on 16 vCPUs (AMD EPYC).", "rev-vdW-DF2 single point on a slab in our DFT code, with a search for lower electronic states, 3 runs (80 to 96 atoms): 50 to 641 s each on 16 vCPUs (AMD EPYC, Intel Xeon).", "r²SCAN+rVV10 single point on a slab in our DFT code, with a search for lower electronic states, 2 runs (80 to 96 atoms): 185 to 274 s each on 16 vCPUs (AMD EPYC).", "optB88-vdW single point on a slab in our DFT code, with a search for lower electronic states, 2 runs (80 to 96 atoms): 68 to 162 s each on 16 vCPUs (AMD EPYC, Intel Xeon).", "RPBE single point on a slab in our DFT code, with a search for lower electronic states, 2 runs (80 to 96 atoms): 60 to 74 s each on 16 vCPUs (AMD EPYC).", "searches for saddles and their ends with a learned potential, and not DFT (96 atoms): 33 s on one shared H100.", "rev-vdW-DF2 force constants of an adsorbate by finite differences in our DFT code, 3 runs (96 atoms): 716 to 2,773 s each on 16 vCPUs (AMD EPYC, Intel Xeon)."]}